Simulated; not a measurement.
{"formula": "AuAl5S8", "space_group": "F-43m", "property": "relaxed structure and formation energy", "method": {"name": "r²SCAN", "program": "dft", "known_error": "On compounds other than oxides and halides in our tests, it missed measured formation enthalpies by 0.06 eV per atom and volumes by 1.6% on average. Its competing phases and elements may have used one too. Put on one zero, their energies agreed within 0.13 meV per atom in nine of ten, but about one magnetic run in fifty ended in another state."}, "notes": ["A learned potential took the relaxation's first steps, and DFT finished it. No distortion of lower symmetry was looked for, except any that an order of spins or orbitals brings, so the crystal may be unstable against one.", "The values with spin–orbit coupling rest on a further run, with no atom moved. All the others leave it out.", "The hull is built from a list of measured and predicted phases of these elements, in the same method. Most of those were relaxed by a learned potential and then loosely by DFT, which in a few left the potential's cell as it was.", "In our tests the cohesive energies of 22 transition metals missed by 0.4 eV per atom on average, and a compound carries its elements' errors in proportion.", "A label such as Al1 counts that element's sites, in the structure's order.", "The formation energy is relative to fcc Au, fcc Al and orthorhombic S₈.", "Our list of phases has no other structure of this formula, so none was compared.", "The gap in r²SCAN is typically 20 to 30% too narrow, by our tests."], "structure": {"cell": {"a": 10.101}, "sites": [["Au", "4a", 0, 0, 0], ["Al", "4c", 0.25, 0.25, 0.25], ["Al", "16e", 0.6311, 0.6311, 0.6311], ["S", "16e", 0.3832, 0.3832, 0.3832], ["S", "16e", 0.8633, 0.8633, 0.8633]], "relaxed_in": "r²SCAN", "before_relaxation": {"source": "a guess, made by putting other elements into another crystal's structure, and relaxing or resizing it with learned potentials", "space_group": "F-43m", "cell": {"a": 10.095}, "sites": [["Au", "4a", 0, 0, 0], ["Al", "4c", 0.25, 0.25, 0.25], ["Al", "16e", 0.6314, 0.6314, 0.6314], ["S", "16e", 0.383, 0.383, 0.383], ["S", "16e", 0.8636, 0.8636, 0.8636]]}}, "values": {"formation_energy_eV_per_atom": -1.082, "energy_above_hull_meV_per_atom": 51, "cohesive_energy_eV_per_atom": 4.3, "band_gap_eV": 1.64, "gap_is_direct": false, "least_direct_gap_eV": 1.74, "density_g_per_cm3": 3.79, "volume_Å3_per_atom": 18.4, "magnetic_order": "none", "formation_energy_with_spin_orbit_eV_per_atom": -1.083, "band_gap_with_spin_orbit_eV": 1.59, "least_direct_gap_with_spin_orbit_eV": 1.72, "dimensions_of_bonding": 3, "is_polar": false, "nearest_neighbours_Å": {"Al–S": 2.33, "Au–S": 2.39}, "neighbours": {"Au": "4 S at 2.39 Å [AuS₄ tetrahedron]", "Al1": "4 S at 2.33 Å [AlS₄ tetrahedron]", "Al2": "6 S (3 at 2.35 and 3 at 2.51 Å) [AlS₆ octahedron, angles 83 to 95°]", "S1": "4 Al (1 at 2.33 and 3 at 2.51 Å)", "S2": "3 Al at 2.35 Å and 1 Au at 2.39 Å"}, "shortest_distances_of_other_pairs_Å": {"Al–Al": 3.4}, "lowest_mixture_of_other_formulas": [{"formula": "Al2S3", "space_group": "I4_1/amd", "share_of_atoms": 0.714, "formation_energy_eV_per_atom": -1.244, "structure_is_from": "the Materials Project"}, {"formula": "AuAlS2", "space_group": "R-3m", "share_of_atoms": 0.286, "formation_energy_eV_per_atom": -0.858, "structure_is_from": "OQMD"}], "energy_above_that_mixture_meV_per_atom": 51}, "notes_on_the_results": {"notes": ["Through its 4 S, Au shares corners with 12 Al. Through its 4 S, Al1 shares corners with 12 Al (Al–S–Al 121°). Through its 6 S, Al2 shares edges with 6 Al, and corners with 3 Au and 3 Al (Al–S–Al 121°).", "The relaxed crystal is itself among the listed phases, one built by analogy with a form of CuAl₅S₈.", "No moments survive from a start with parallel spins.", "The band gap is indirect, from a point near k = (0.39, 0.39, 0.06) to Γ. The least direct gap lies at Γ. Here k is in the reciprocal axes of the conventional cell."]}, "run_times": {"relaxation_and_ground_state": ["The learned potential PET-MAD, first guess at the structure, which DFT may not use (14 atoms): 12 s on 4 vCPUs (Intel Xeon).", "r²SCAN single point, 3 runs (14 atoms): from 7 s (3×3×3 k-mesh) to 14 s (4×4×4 k-mesh, spin-polarised) on 4 vCPUs (AMD EPYC), summing to 34 s.", "r²SCAN relaxation (14 atoms, 4×4×4 k-mesh, 4 steps): 11 s on 4 vCPUs (AMD EPYC).", "r²SCAN single point with band energies, 2 runs (14 atoms, 4×4×4 k-mesh): 12 s (bands at 9 k-points) and 14 s (bands at 21 k-points) on 4 vCPUs (AMD EPYC).", "r²SCAN+SOC single point with band energies (14 atoms, 3×3×3 k-mesh, bands at 8 k-points): 8 s on 16 vCPUs (AMD EPYC).", "Together these used 7.7 vCPU-minutes."]}}